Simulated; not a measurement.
{"formula": "LiNbFeSn", "space_group": "F-43m", "property": "spin–orbit splittings at the band edges", "method": {"name": "r²SCAN with spin–orbit coupling", "program": "dft", "known_error": "In our tests on 11 semiconductors with no atom heavier than tellurium, r²SCAN's split-off energies were typically 5% under the measured ones (in Carrier and Wei, arXiv:cond-mat/0403409), while its gaps are usually too narrow, and its spin splittings have had only one test against measurement (Sakano et al., arXiv:1205.3005)."}, "notes": ["The bands, and so the gap, were made self-consistent with spin–orbit coupling, with no atom moved.", "The remaining notes are on the crystal's structure and ground state.", "r²SCAN puts the magnetic metals Cr, Fe and Co too low in energy beside many of their compounds, so one that has been made can seem unstable, most of all where that element is among its competing phases.", "In an intermetallic compound, boride, carbide or silicide of a transition metal, the gap in r²SCAN can be too wide as well as too narrow."], "values": {"r²SCAN_gap_without_the_coupling_eV": 0.82, "r²SCAN_gap_with_the_coupling_eV": 0.82, "valence_top_at": "L", "conduction_bottom_at": "X", "valence_spin_splitting_meV": 0, "valence_spin_splitting_coefficient_α_eV_Å": "under 0.05", "conduction_spin_splitting_meV": 0, "conduction_spin_splitting_coefficient_α_eV_Å": 0.05}, "structure": {"cell": {"a": 6.119}, "sites": [["Li", "4a", 0, 0, 0], ["Nb", "4c", 0.25, 0.25, 0.25], ["Fe", "4b", 0.5, 0.5, 0.5], ["Sn", "4d", 0.75, 0.75, 0.75]], "relaxed_in": "r²SCAN", "starting_structure": "a calculated one from the Open Quantum Materials Database"}, "ground_state": {"method": "r²SCAN", "program": "dft", "energy_above_hull_meV_per_atom": 127, "magnetic_order": "none"}, "notes_on_the_results": {"notes": ["Without the coupling, neither edge is a threefold level that lies clear of the other bands, so no split-off energy is given.", "Spins at the valence edge: the band's two branches lie within 1 meV of each other. Near L they have no splitting that is linear in k, or one with a coefficient under 0.05 eV Å. The fit gives about 0.023, which is too small to be resolved here.", "Spins at the conduction edge: the band's two branches lie within 1 meV of each other. Near X they part by 2αk, with a linear coefficient α of 0.05 eV Å across [1 0 0] and next to nothing along it. The spins turn the opposite way to k as k goes round the point, in Dresselhaus's pattern. Their component along any one axis makes up at most 50% of their squared length, with each direction of k weighted by its splitting squared. The points that are equivalent to it, or nearly, have other axes, and over them all the share is 33%. Rashba's pattern makes up 0% of the spins' squared length, with the same weights."]}, "run_times": {"this_property": ["r²SCAN+SOC single point with band energies (4 atoms, 7×7×7 k-mesh, with a search for the band edges over many further k-points): 7 s on 4 vCPUs (Intel Xeon)."]}}